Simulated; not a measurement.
{"formula": "Na4IrSbO6", "space_group": "C2", "property": "Mössbauer parameters", "of": {"nucleus": "193Ir"}, "method": {"name": "r²SCAN", "program": "dft", "known_error": "These runs use's own PAW data, which differ from the ground state's."}, "notes": ["Spin–orbit coupling is left out, which can move the gradients at and beside Ir and Sb. In our tests it moved some heavy elements' by next to nothing, and Bi's in Bi₂Se₃ by over half.", "The remaining notes are on the crystal's structure and ground state.", "In our tests on compounds of Rh, Ir, Pd, Pt or Au with oxygen or a halogen, the gap in r²SCAN was typically 30 to 50% narrower than HSE06's, which may itself be too wide.", "With spin–orbit coupling a gap in r²SCAN is usually too narrow, so it needn't be nearer the real one than the gap without."], "structure": {"cell": {"a": 5.471, "b": 9.469, "c": 5.618, "beta": 109.06}, "sites": [["Na", "2a", 0, 0, 0], ["Na", "2a", 0, 0.3179, 0], ["Na", "2a", 0, 0.6726, 0], ["Na", "2b", 0, 0.161, 0.5], ["Ir", "2b", 0, 0.8286, 0.5], ["Sb", "2b", 0, 0.4946, 0.5], ["O", "4c", 0.2068, 0.6564, 0.7096], ["O", "4c", 0.2394, 0.4817, 0.2908], ["O", "4c", 0.2447, 0.3461, 0.7091]], "relaxed_in": "r²SCAN", "starting_structure": "a calculated one from the Open Quantum Materials Database"}, "values": {"sites": {"Ir": {"isomer_shift_mm_per_s": -2.16, "quadrupole_splitting_mm_per_s": 0.11, "Vzz_1e21_V_per_m2": 0.74, "asymmetry": 0.03, "Vzz_axis": "at 54° to its shortest bond (to O)"}}}, "ground_state": {"method": "r²SCAN", "program": "dft", "energy_above_hull_meV_per_atom": 2, "magnetic_order": "none"}, "notes_on_the_results": {"notes": ["The parameters are for atoms at rest. Velocities are for the γ ray of 73 keV. The splitting has the sign of eQVzz, for the ground level's tabulated quadrupole moment Q of +751 mb (Stone, IAEA, INDC(NDS)-0833, 2021).", "By Löwdin's projections in the DFT code, Ir's d orbitals hold 7.40 electrons, and dxy + dx²−y² − (dxz + dyz)/2 − dz² is −0.13, with z along the axis of Vzz. These counts move charge from anions to cations, so they compare only between sites with like neighbours, and to about 0.03 electron. A positive imbalance makes Vzz more positive, but uneven p orbitals, which aren't counted, often outweigh it.", "The isomer shift is against Ir metal, from the density at the nucleus by a straight line that is fitted to the measured shifts of 7 sites. So few sites make the known error itself unsure, and five of them are complex ions, which we calculated in salts of our own choice."]}, "run_times": {"this_property": ["r²SCAN single point with electric field gradients (12 atoms, 256 k-points): 42 s on 4 vCPUs (Intel Xeon).", "r²SCAN single point (12 atoms, 256 k-points): 48 s on 4 vCPUs (Intel Xeon).", "Together these used 6.0 vCPU-minutes."]}}